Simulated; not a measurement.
{"formula": "PuPdPt2", "space_group": "P4/mmm", "property": "magnetic ground state among collinear orders", "method": {"name": "r²SCAN", "program": "dft", "known_error": "On compounds of Ce, Yb and the actinides in our tests, it told rightly whether a magnet has a net moment or is an antiferromagnet in 29 of 41, and gave moments to 30 of 43 that have no magnetic order."}, "notes": ["The moments are spins alone, and a site's is that within a sphere whose radius is about 0.4 of its atom's shortest bond.", "The values with spin–orbit coupling rest on a further run, with no atom moved and the spins started along c. All the others leave it out. A small change in an actinide's spin doesn't show that the coupling matters little.", "A partly filled 5f shell has several states in r²SCAN, and a calculation can end in one that is up to 0.1 eV per atom above the lowest, with another gap and another ranking of the magnetic orders. In our tests, r²SCAN's volumes for metals with moments on plutonium ran from 6% too small to 10% too large.", "The moments on plutonium are the spins alone, without the orbital moment, which opposes the spin and is usually as large or larger. The real moments on plutonium, and their order, may be quite different, and in many such metals they vanish. With five 5f electrons plutonium's real moment is about 1 μB at most, and with six it is zero, so a larger spin here doesn't mean a larger real moment.", "The fillings of the 5f orbitals in these states weren't compared, so some of the difference between them may not be a coupling of the spins.", "DFT can miss strong correlation in the 5f bands of plutonium, so the real states at the Fermi level may be quite different.", "r²SCAN can give a metal moments that are too large, or that the real one lacks, and can choose the wrong order."], "caution": "Some of these results are doubtful; see the notes after them.", "structure": {"cell": {"a": 4.128, "c": 4.143}, "sites": [["Pu", "1a", 0, 0, 0], ["Pd", "1c", 0.5, 0.5, 0], ["Pt", "2e", 0, 0.5, 0.5]], "relaxed_in": "r²SCAN", "starting_structure": "a calculated one from the Alexandria database"}, "values": {"magnetic_order": "antiferromagnetic", "kind_of_order_is_decided_in_this_method": true, "net_moment_μB_per_formula_unit": 0.0, "site_moments_μB": {"Pu": [4.33, -4.33], "Pt": [0.03, -0.03, 0.0]}, "with_spin_orbit": {"sizes_of_spin_moments_μB": {"Pu": 4.07}}, "without_it_on_the_same_k_points": {"sizes_of_spin_moments_μB": {"Pu": 4.34}}, "list_of_orders": [{"order": "the ground state's order (spins opposed in half of the Pu–Pu pairs at 4.12 Å and none at 4.17 Å)", "energy_meV_per_magnetic_atom": -76}, {"order": "spins opposed in all of the Pu–Pu pairs at 4.12 Å and all at 4.17 Å", "energy_meV_per_magnetic_atom": -10.5}, {"order": "parallel spins", "energy_meV_per_magnetic_atom": 0}, {"order": "spins opposed in all of the Pu–Pu pairs at 4.12 Å and none at 4.17 Å", "energy_meV_per_magnetic_atom": 33}]}, "ground_state": {"method": "r²SCAN", "program": "dft", "energy_above_hull_meV_per_atom": 0}, "notes_on_the_results": {"notes": ["By their coarse meshes of k-points, the list's energies can be several meV off.", "Spins are opposed in 1/3 of the Pu–Pu pairs at 4.13 Å and in 2/3 at 5.85 Å. The spins form alternating (100) layers, 4.1 Å apart.", "This is the lowest state found from six collinear starts. The list's distances and energies, per Pu, are from rougher runs with fewer k-points, on the structure relaxed from parallel spins. With the two compared states relaxed and with the full k-points, this state lies 72 meV per Pu below parallel spins. The list leaves out further states, from +76 up.", "In its magnetic order, a distortion strains the crystal by up to 0.2%, which is averaged out in the structure that is given."]}}